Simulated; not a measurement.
{"formula": "HfTe5", "space_group": "Cm", "property": "large polarons", "method": {"name": "r²SCAN+rVV10, by Fröhlich's model and Feynman's solution of it, from the band masses, the Born charges and the vibrations at Γ, with the response to a field in r²SCAN", "program": "dft", "known_error": "In our tests on six simple semiconductors and halides, the electrons' coupling lay within 20% of the value that follows from measurements in five (listed by Devreese, arXiv:cond-mat/0004497) and was half of it in CuCl (whose measured phonon we took from memory), and holes, edges of d or f bands and compounds of Pb, Bi or Po weren't tested."}, "notes": ["Spin–orbit coupling is left out. Where an edge is made of the levels of Hf or Te, other than s levels, it can change that carrier's mass severalfold, and the other values change with the mass.", "Masses are in electron masses, at the polar phonons' energy from each band edge, and α is the Fröhlich coupling. The model leaves out short-range forces, which can trap a carrier whatever its α.", "Here k is in the reciprocal vectors of the cell that is given.", "The remaining notes are on the crystal's structure and ground state.", "With spin–orbit coupling a gap in r²SCAN+rVV10 is usually too narrow, so it needn't be nearer the real one than the gap without."], "caution": "Some of these results are doubtful; see the notes after them.", "values": {"electron_frohlich_coupling": null, "electron_polaron_binding_meV": null, "electron_polaron_mass_m_e": null, "hole_frohlich_coupling": null, "hole_polaron_binding_meV": null, "hole_polaron_mass_m_e": null, "mean_longitudinal_polar_phonon_meV": null}, "structure": {"cell": {"a": 13.874, "b": 3.976, "c": 8.917, "beta": 127.69}, "sites": [["Hf", "2a", 0, 0, 0], ["Te", "2a", 0.0571, 0, 0.7318], ["Te", "2a", 0.3647, 0, 0.6854], ["Te", "2a", 0.5145, 0, 0.259], ["Te", "2a", 0.695, 0, 0.1925], ["Te", "2a", 0.7539, 0, 0.9136]], "relaxed_in": "r²SCAN+rVV10", "starting_structure": "a calculated one from the Alexandria database"}, "ground_state": {"method": "r²SCAN+rVV10", "program": "dft", "energy_above_hull_meV_per_atom": 40, "magnetic_order": "none"}, "notes_on_the_results": {"notes": ["A polar vibration is so soft that the coupling depends on small errors in the forces. The lowest polar one lies at 29 cm⁻¹, and its kinetic energy is 91% Te. Adding (2.5 meV)² to the square of each vibration's energy changes the coupling by more than our limit of 8%.", "ε∞ is 22.14 and ε₀ is 80.2, and 1/ε∞ − 1/ε₀, as a mean over directions, is 0.0317. The longitudinal polar modes that screen most lie between 5 and 20 meV. One mean stands for them only roughly. Of all this, only ε∞ counts as a value.", "Electrons, at the zone-boundary point k = (1, 0, 0): the conductivity mass is 0.14, and α uses ⟨√m⟩² = 0.17. Summed over the polar modes, α is 0.54, and with a mean phonon of 9 meV the length √(ħ/2mω) is 49.7 Å. The polaron is bound by 5.0 meV, and its mass is 0.15. With the band's anisotropy, the coupling is taken to add to the polaron's mass as α = 0.65 would in a round band. By direction and band, the masses run from about 0.084 to 0.89 or more, so one mass stands for them only roughly. Another valley at a point near k = (0.6, 0.15, 0.19), 0.13 eV further from the gap, is left out. None of these numbers for the electrons counts as a value, since they rest on that soft vibration.", "Holes, at the zone-boundary point k = (1, 0, −0.5): the conductivity mass is 0.26, and α uses ⟨√m⟩² = 0.34. Summed over the polar modes, α is 0.78, and with a mean phonon of 10 meV the length √(ħ/2mω) is 34.2 Å. The polaron is bound by 7.5 meV, and its mass is 0.31. With the band's anisotropy, the coupling is taken to add to the polaron's mass as α = 0.97 would in a round band. By direction and band, the masses run from about 0.10 to 0.84 or more, so one mass stands for them only roughly. None of these numbers for the holes counts as a value, since they rest on that soft vibration, and since in r²SCAN+rVV10 another valley at a point near k = (0.01, 0.09, 0.3), or a flat stretch of the band, lies within 0.05 eV of their edge, and the model leaves that out.", "With so narrow a calculated gap, ε∞ and a light band's mass can be far off, and the polarons' values with them.", "The remaining notes are on the crystal's structure and ground state.", "The crystal lies 40 meV per atom above another structure of this formula, a measured one (COD 1527386) in space group Cmcm.", "In r²SCAN+rVV10, a gap as narrow as this crystal's is often half the real one, or less."]}, "run_times": {"this_property": ["r²SCAN+rVV10 finite-difference Γ-point phonons with their ground state, 2 runs (6 atoms): 2.2 min (225 k-points) and 6.7 min (800 k-points) on 16 vCPUs (AMD EPYC).", "r²SCAN DFPT permittivity and Born charges with their ground state (6 atoms, 225 k-points, 450-point k-mesh for the density and further k-points of its own for the field's response): 1.7 min on 16 vCPUs (AMD EPYC).", "r²SCAN+rVV10 single point with band energies, 2 runs (6 atoms, 135 k-points, bands at 105 k-points): 11 to 13 s each on 16 vCPUs (AMD EPYC).", "r²SCAN+rVV10 single point with band energies, 5 runs (6 atoms, 135 k-points, bands at 15 k-points): 17 to 21 s each on 4 vCPUs (AMD EPYC), summing to 99 s.", "Together these used 3.0 vCPU-hours."]}}